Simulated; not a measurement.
{"formula": "ScInSe3", "space_group": "Cmc2_1", "property": "Bader charges", "method": {"name": "r²SCAN+rVV10, with Bader's analysis of the density", "program": "our DFT code", "known_error": "In our tests on over 100 crystals, our DFT code's and VASP's mean charges of an element differed by 0.01 e in the median, and by about 0.3 e at most, in perchlorates, where our DFT code's match a calculation with all the electrons."}, "notes": ["Sites are numbered by element in the order of the structure's list, and are given only where an element's atoms differ by 0.05 e or more.", "A Bader charge is not an oxidation state: in a salt it's usually smaller, and in an alloy it also counts how the atoms share the space.", "Our own script averages the atoms' charges, and gives any maximum of the density on a bond between two like atoms of a non-metal or metalloid to those atoms."], "caution": "The crystal's structure or ground state is in some doubt; see the notes after the results.", "structure": {"cell": {"a": 3.884, "b": 19.191, "c": 6.852}, "sites": [["Sc", "4a", 0, 0.1662, 0], ["In", "4a", 0, 0.3608, 0.0144], ["Se", "4a", 0, 0.0838, 0.3145], ["Se", "4a", 0, 0.2454, 0.6566], ["Se", "4a", 0, 0.4135, 0.3617]], "relaxed_in": "r²SCAN+rVV10", "starting_structure": "a calculated one from the Alexandria database"}, "values": {"mean_charges_e": {"Sc": 1.8, "In": 1.2, "Se": -1.0}, "charges_of_unlike_sites_e": {"Se1": -0.82, "Se2": -1.21, "Se3": -0.97}, "mean_basin_volumes_Å3": {"Sc": 10.8, "In": 17.9, "Se": 33.0}}, "ground_state": {"method": "r²SCAN+rVV10", "program": "our DFT code", "energy_above_hull_meV_per_atom": 62, "magnetic_order": "none"}, "notes_on_the_results": {"notes": ["The remaining notes are on the crystal's structure and ground state.", "At its size, the gap in r²SCAN+rVV10 is typically 20 to 40% too narrow, by our tests, and can be under half the real one."]}, "run_times": {"this_property": ["Our DFT code, r²SCAN+rVV10 single point with Bader charges (10 atoms, 144 k-points): 40 s on 4 vCPUs (AMD EPYC)."]}}